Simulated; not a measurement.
{"series": "Loss of NMe2 from MCl(NMe2)2 as a radical, in the gas", "what_changes": "the central atom, M", "about": "These values are gathered from the members' own records, and the series may have further members that aren't given here. A pair of members is compared in the methods that have both. The methods disagree on it if two put it in opposite orders, each by more than any stated margin, and it's otherwise too close to tell if one is within that margin. Signs are counted likewise. A percentage is null where the mean size is within the margin. Agreement between methods doesn't show that they're right.", "quantities": [{"quantity": "the reaction's enthalpy at 298 K, in kJ/mol", "methods_and_checks": ["Single points, in Gaussian bases, on PBE0-D3(BJ) structures, with shared vibrational and spin–orbit terms. CCSD(T) is in a triple-zeta basis, with MP2's correction to quadruple zeta. A member may never have been made. The check that follows covers only the members that are marked as within it. On 36 measured main-group bond enthalpies (nearly all to H, halogens or alkyls, and none of them to Ga or In), ωB97M-V is off by a mean of 10 kJ/mol (3.1%), and passes the marks that were set beforehand."], "members": [{"member": "BCl(NMe2)2", "ωB97M-V": 472.3, "PBE0-D3(BJ)": 445.9, "r²SCAN-D4": 425.0, "ωB97M(2)": 471.1, "CCSD(T)": 465.0}, {"member": "AlCl(NMe2)2", "ωB97M-V": 388.5, "PBE0-D3(BJ)": 357.8, "r²SCAN-D4": 347.4, "ωB97M(2)": 383.9, "CCSD(T)": 384.5}, {"member": "GaCl(NMe2)2", "ωB97M-V": 303.7, "PBE0-D3(BJ)": 289.5, "r²SCAN-D4": 275.4, "ωB97M(2)": 312.7, "CCSD(T)": 316.1}, {"member": "InCl(NMe2)2", "note": "In PBE0-D3(BJ), InCl(NMe2)2 keeps 1 stray imaginary mode, of up to 52i cm⁻¹, which pushing the atoms that way didn't remove.", "ωB97M-V": 220.4, "PBE0-D3(BJ)": 200.2, "r²SCAN-D4": 183.3, "ωB97M(2)": 233.6, "CCSD(T)": 223.2}], "agreement": {"margin": 4.0, "all methods": {"on_each_member's_sign": {"agree": 4, "disagree": 0}, "on_each_pair's_order": {"agree": 6, "disagree": 0}}, "PBE0-D3(BJ) against ωB97M-V": {"on_each_member's_sign": {"agree": 4, "disagree": 0}, "on_each_pair's_order": {"agree": 6, "disagree": 0}, "mean_difference": -22.9, "mean_absolute_difference_as_percent_of_the_mean_size": 6.6, "mean_absolute_difference_in_changes_between_members_as_percent_of_their_mean_size": 6.6}, "r²SCAN-D4 against ωB97M-V": {"on_each_member's_sign": {"agree": 4, "disagree": 0}, "on_each_pair's_order": {"agree": 6, "disagree": 0}, "mean_difference": -38.5, "mean_absolute_difference_as_percent_of_the_mean_size": 11.1, "mean_absolute_difference_in_changes_between_members_as_percent_of_their_mean_size": 7.3}, "ωB97M(2) against ωB97M-V": {"on_each_member's_sign": {"agree": 4, "disagree": 0}, "on_each_pair's_order": {"agree": 6, "disagree": 0}, "mean_difference": 4.1, "mean_absolute_difference_as_percent_of_the_mean_size": 2.0, "mean_absolute_difference_in_changes_between_members_as_percent_of_their_mean_size": 7.6}, "CCSD(T) against ωB97M-V": {"on_each_member's_sign": {"agree": 4, "disagree": 0}, "on_each_pair's_order": {"agree": 6, "disagree": 0}, "mean_difference": 0.975, "mean_absolute_difference_as_percent_of_the_mean_size": 1.9, "mean_absolute_difference_in_changes_between_members_as_percent_of_their_mean_size": 7.8}}}, {"quantity": "the length of the bond that breaks, in Å", "methods_and_checks": ["Relaxed in PBE0-D3(BJ), in the DFT code. On 33 measured gas-phase bond lengths, PBE0-D3(BJ) is off by a mean of 0.009 Å (0.5%), and passes the marks that were set beforehand."], "members": [{"member": "BCl(NMe2)2", "PBE0-D3(BJ)": 1.413}, {"member": "AlCl(NMe2)2", "PBE0-D3(BJ)": 1.766}, {"member": "GaCl(NMe2)2", "PBE0-D3(BJ)": 1.8}, {"member": "InCl(NMe2)2", "PBE0-D3(BJ)": 1.996}]}]}